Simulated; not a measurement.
{"formula": "PrNi", "space_group": "Cmcm", "property": "relaxed structure and ground state", "method": {"name": "optB86b-vdW", "program": "VASP 6.6.1", "in_general": "The crystal is relaxed with density functional theory in VASP, a plane-wave PAW code, using optB86b-vdW, a nonlocal van der Waals functional, with spin. DFT starts from a learned potential's guess (PET-MAD or PET-OMat) where that lies near the starting structure, and from the starting structure too where the guess goes far. A few collinear magnetic orders are tried wherever a moment survives, and the relaxation keeps the starting symmetry unless such an order lowers it. All this is at 0 K, for perfectly ordered crystals, without zero-point energy, spin–orbit coupling or a Hubbard U. VASP gives the energies, forces and stresses, and our own optimiser moves the atoms and the cell, with the stress corrected for the finite cutoff.", "caveats": ["Holding 4f in the core can leave false steps in formation energy against La and Lu, which keep it in the valence. We haven't measured them in optB86b-vdW. A frozen 4f shell overstates the lanthanides' contraction. In our r²SCAN tests against measured cells, insulators' volumes were typically 2% too large with Pr or Nd and 1 to 2% too small with Dy to Tm, against 0.5% too large with Y, La or Lu.", "Our PAW files hold the 4f electrons of Pr in the core, as those of a trivalent ion, so its 4f moments and levels are left out unless a method treats that shell by name."]}, "notes": ["Pr is calculated as trivalent, with its 4f electrons held in the core, so their moment and levels are left out.", "Holding 4f in the core can leave false steps in formation energy against La and Lu, which keep it in the valence. We haven't measured them in optB86b-vdW. A frozen 4f shell overstates the lanthanides' contraction. In our r²SCAN tests against measured cells, insulators' volumes were typically 2% too large with Pr or Nd and 1 to 2% too small with Dy to Tm, against 0.5% too large with Y, La or Lu."], "values": {"volume_Å3_per_atom": 21.78, "density_g_per_cm3": 7.61, "formation_energy_eV_per_atom": -0.313, "band_gap_eV": 0.0, "magnetic_order_without_4f_moments": "none"}, "structure": {"cell": {"a": 3.829, "b": 10.552, "c": 4.313}, "sites": [["Pr", "4c", 0, 0.1379, 0.25], ["Ni", "4c", 0, 0.4277, 0.25]], "relaxed_in": "optB86b-vdW", "starting_structure": "a measured one from the Crystallography Open Database", "before_relaxation": {"space_group": "Cmcm", "cell": {"a": 3.831, "b": 10.543, "c": 4.369}, "sites": [["Pr", "4c", 0, 0.1382, 0.25], ["Ni", "4c", 0, 0.4276, 0.25]]}}, "measured": ["Measured at an unlisted temperature: a = 3.831 Å, b = 10.543 Å and c = 4.369 Å (Physical Review B 68, 134452, 2003; COD 1534001). The relaxed volume is 1.2% smaller. In the measured cell, the relaxed fractional coordinates put every atom within 0.01 Å of its measured place."], "notes_on_the_results": {"notes": ["Relaxed PrNi: space group Cmcm, 4 atoms in the primitive cell, 21.78 Å³ per atom, 7.61 g/cm³", "Neighbours: Pr has 7 Ni (2 at 2.93, 4 at 2.97 and 1 at 3.06 Å) and 8 Pr (2 at 3.62, 4 at 3.73 and 2 at 3.83 Å). Ni has 2 Ni at 2.64 Å (109° apart) and 7 Pr (2 at 2.93, 4 at 2.97 and 1 at 3.06 Å).", "Formation energy: −0.313 eV per atom, from double hcp Pr (space group P6_3/mmc) and ferromagnetic fcc Ni (space group Fm-3m).", "Magnetism: no moments. No lower state came from starting with parallel or opposed spins. Pr's 4f moment is left out, since its 4f electrons are held in the core.", "Band gap (optB86b-vdW): none, so it is a metal. The density of states at the Fermi level, averaged over about 0.1 eV, is 0.79 per eV per atom."]}, "run_times": {"this_calculation": ["VASP, optB86b-vdW single point, 11 runs (light settings): from 34 s (4 atoms, 75 k-points, spin-polarised) to 13 min (8 atoms, 144 k-points, spin-polarised) on 16 vCPUs, summing to 30 min.", "The learned potential PET-OMat, finite-difference Hessian to precondition DFT's relaxation, 2 runs (4 atoms): 9 to 10 s each on 4 vCPUs (AMD EPYC).", "VASP, optB86b-vdW relaxation, 2 runs (4 atoms, 5 steps): 4.0 min (216 k-points) and 10 min (1,200 k-points) on 16 vCPUs (AMD EPYC).", "VASP, optB86b-vdW single point with band energies (4 atoms, 480 k-points, bands at 238 k-points): 1.9 min on 16 vCPUs (AMD EPYC).", "Together these used 12 vCPU-hours."]}}